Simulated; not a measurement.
{"property": "hyperfine couplings of a paramagnetic defect, as ESR and ENDOR would see them", "host": "wurtzite GaN", "formula": "GaN", "defect": "Fe on a site of Ga next to Sc on a site of Ga", "symbol": "Fe_Ga–Sc_Ga", "charge": -1, "spin_S": "2", "method": "HSE06 in the plane-wave PAW program VASP 6.6.1 (a patched build), in a supercell at a fixed spin. The starting structure and the spin came from an earlier search over sites, shapes and spins, in r²SCAN and HSE06 in our DFT code.", "no_result": "Its calculation didn't finish. So it has no couplings here, which says nothing of the real defect's.", "run_times": ["an HSE06 relaxation and hyperfine couplings in VASP, with no result as it passed its time limit: 60,004 s on 32 vCPUs (Intel Xeon)."]}